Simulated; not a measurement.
{"formula": "CeYBiO2", "space_group": "I4mm", "property": "magnetic ground state among collinear orders", "method": {"name": "r²SCAN", "program": "dft", "known_error": "On compounds of Ce, Yb and the actinides in our tests, it told rightly whether a magnet has a net moment or is an antiferromagnet in 29 of 41, and gave moments to 30 of 43 that have no magnetic order. Its competing phases and elements may have used any of our builds. Put on one zero, their energies agreed within 0.13 meV per atom in nine of ten, but about one magnetic run in fifty ended in another state."}, "notes": ["The moments are spins alone, and a site's is that within a sphere whose radius is about 0.4 of its atom's shortest bond.", "The values with spin–orbit coupling rest on a further run, with no atom moved and the spins started along c. All the others leave it out. A small change in Ce's spin doesn't show that the coupling matters little.", "The polarisation is averaged over about 0.1 eV.", "r²SCAN leaves the 4f electron of trivalent Ce at the Fermi level, which can make an insulator a metal. A partly filled 4f shell has several states in r²SCAN, and a calculation can end in one that is up to 0.1 eV per atom above the lowest.", "Without a U, r²SCAN can turn an insulating oxide or halide with moments into a metal.", "r²SCAN can give a metal moments that are too large, or that the real one lacks, and can choose the wrong order.", "The moment on Ce is the spin alone, without the orbital moment, which opposes the spin and is usually larger."], "caution": "Some of these results are doubtful; see the notes after them.", "values": {"magnetic_order": "ferromagnetic", "kind_of_order_is_decided_in_this_method": false, "net_moment_μB_per_formula_unit": 0.77, "magnetisation_T": 0.085, "site_moments_μB": {"Ce": 0.75}, "spin_polarisation_at_fermi_level_percent": 69, "with_spin_orbit": {"sizes_of_spin_moments_μB": {"Ce": 0.74}, "net_spin_moment_μB_per_formula_unit": 0.77}, "without_it_on_the_same_k_points": {"sizes_of_spin_moments_μB": {"Ce": 0.74}, "net_spin_moment_μB_per_formula_unit": 0.79}, "list_of_orders": [{"order": "spins opposed in all of the Ce–Ce pairs at 3.96 Å and half at 7.25 Å", "energy_meV_per_magnetic_atom": 0.0}, {"order": "parallel spins", "energy_meV_per_magnetic_atom": 0}, {"order": "spins opposed in none of the Ce–Ce pairs at 3.96 Å and half at 7.25 Å", "energy_meV_per_magnetic_atom": 0.0}, {"order": "spins opposed in none of the Ce–Ce pairs at 3.96 Å and all at 7.25 Å", "energy_meV_per_magnetic_atom": 0.1}]}, "structure": {"cell": {"a": 3.956, "c": 13.376}, "sites": [["Ce", "2a", 0, 0, 0], ["Y", "2a", 0, 0, 0.3289], ["Bi", "2a", 0, 0, 0.6666], ["O", "4b", 0, 0.5, 0.4105]], "relaxed_in": "r²SCAN", "starting_structure": "a calculated one from the Alexandria database"}, "ground_state": {"method": "r²SCAN", "program": "dft", "energy_above_hull_meV_per_atom": 9}, "notes_on_the_results": {"notes": ["By their coarse meshes of k-points, the list's energies can be several meV off.", "The magnetic order is undecided, since the lowest states are too close to rank with confidence. One of them has opposed spins and no net moment, and the values are for another.", "This is the lowest state found from ten collinear starts. The list's distances and energies, per Ce, are from rougher runs with fewer k-points, on the structure relaxed from parallel spins. With the full k-points, and relaxed only where that promised a gain, the best other state lies 3.9 meV per Ce higher. The list leaves out further states, from +2.2 up."]}}